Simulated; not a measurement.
{"formula": "InGa8Al2", "space_group": "C2/m", "property": "Bader charges", "method": {"name": "r²SCAN, with Bader's analysis of the density", "program": "our DFT code", "known_error": "In our tests on over 100 crystals, our DFT code's and VASP's mean charges of an element differed by 0.01 e in the median, and by about 0.3 e at most, in perchlorates, where our DFT code's match a calculation with all the electrons."}, "notes": ["Sites are numbered by element in the order of the structure's list, and are given only where an element's atoms differ by 0.05 e or more.", "A Bader charge is not an oxidation state: in a salt it's usually smaller, and in an alloy it also counts how the atoms share the space.", "Our own script averages the atoms' charges, and gives any maximum of the density on a bond between two like atoms of a non-metal or metalloid to those atoms.", "Electrons between the atoms, as in an electride, count as an atom's unless the density has a maximum there."], "values": {"mean_charges_e": {"In": 0.14, "Ga": -0.25, "Al": 0.93}, "charges_of_unlike_sites_e": {"Ga1": -0.1, "Ga2": -0.37, "Ga3": -0.26}, "mean_basin_volumes_Å3": {"In": 23.4, "Ga": 20.7, "Al": 13.5}}, "structure": {"cell": {"a": 9.052, "b": 9.438, "c": 5.759, "beta": 118.47}, "sites": [["In", "2a", 0, 0, 0], ["Ga", "4g", 0, 0.2964, 0], ["Ga", "4i", 0.3165, 0, 0.0509], ["Ga", "8j", 0.189, 0.1354, 0.5606], ["Al", "4h", 0, 0.3546, 0.5]], "relaxed_in": "r²SCAN", "starting_structure": "a calculated one from the Alexandria database"}, "ground_state": {"method": "r²SCAN", "program": "our DFT code", "energy_above_hull_meV_per_atom": 109, "magnetic_order": "none"}, "run_times": {"this_property": ["Our DFT code, r²SCAN single point with Bader charges (11 atoms, 441 k-points): 20 s on 16 vCPUs (AMD EPYC)."]}}